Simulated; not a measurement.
{"formula": "LiGaAs2O7", "space_group": "C2", "property": "surface energy and band edges", "of": {"face": "(1 3 2)", "terminations": ["O (out of LiO), with half a plane of O at 0.10 Å, O at 0.95 Å and GaAs2O at 1.37 Å beneath it as cut", "2 O, with half a plane of O at 1.04 Å, Li (out of LiO) at 1.19 Å and GaAs2O at 1.43 Å beneath it as cut"]}, "method": {"name": "r²SCAN on a slab", "program": "dft"}, "notes": ["The cut isn't flat, but goes round some atoms.", "The slab's two sides differ, so its energy and stress are their means, and any pair of numbers is in the order of the terminations.", "The slab is bare and stoichiometric. A learned potential (PET-OMat) chose its cut and starting positions, from which r²SCAN relaxed it, with its middle held.", "The remaining notes are on the crystal's structure and ground state.", "The gap in r²SCAN is typically 20 to 30% too narrow, by our tests."], "caution": "Some of these results are doubtful; see the notes after them.", "structure": {"cell": {"a": 6.654, "b": 8.191, "c": 4.703, "beta": 104.17}, "sites": [["Li", "2a", 0, 0, 0], ["Ga", "2a", 0, 0.3752, 0], ["As", "4c", 0.2151, 0.7152, 0.4065], ["O", "2b", 0, 0.8014, 0.5], ["O", "4c", 0.1067, 0.1946, 0.2736], ["O", "4c", 0.1631, 0.5308, 0.2633], ["O", "4c", 0.25, 0.3578, 0.8336]], "relaxed_in": "r²SCAN", "starting_structure": "a calculated one from the Materials Project", "slab": {"atoms": 121, "thickness_A": 17.8, "surface_cell": {"a": 7.59, "b": 10.79, "gamma": 70.1}}}, "values": {"mean_surface_energy_J_per_m2": null, "ionisation_energy_eV": null, "electron_affinity_eV": null}, "ground_state": {"method": "r²SCAN", "program": "dft", "energy_above_hull_meV_per_atom": 0, "magnetic_order": "none"}, "notes_on_the_results": {"notes": ["More than 3.5 Å below the face, neighbouring atoms move 0.7 Å against each other as the slab relaxes, so it may no longer be a piece of this crystal. So its figures are unreliable, and none is given as a value.", "The cut breaks 7.8 Ga–O (1.92 to 2.01 Å) and 6.5 Li–O (2.02 to 2.06 Å) bonds per nm², besides 3.9 Li–O (2.83 to 2.86 Å) contacts, for the two new faces together."], "on_the_method": {"known_error": "None applies, since it gives no value."}}, "run_times": {"this_property": ["The learned potential PET-OMat, first guess at the structure, which DFT may not use (11 atoms): 12 s on 4 vCPUs (AMD EPYC).", "The learned potential PET-OMat, screening and relaxations of candidate slabs, 4 runs (at most 128 atoms): from 2.1 min (1 face) to 20 min (14 faces) on 16 vCPUs, summing to 27 min.", "r²SCAN single point, 15 runs: from 15 s (33 atoms, 16 k-points, cell with vacuum) to 2.8 min (55 atoms, 99 k-points, cell with vacuum) on 16 vCPUs, summing to 14 min.", "r²SCAN single point, 5 runs: from 10 s (11 atoms, 90 k-points) to 30 s (66 atoms, 4 k-points, cell with vacuum) on 4 vCPUs (AMD EPYC), summing to 80 s.", "r²SCAN relaxation in a fixed cell, 7 runs (cell with vacuum): from 18 s (33 atoms, 12 k-points, 8 steps) to 4.1 min (121 atoms, 6 k-points, 16 steps) on 16 vCPUs, summing to 9.3 min.", "r²SCAN single point with band energies, 3 runs (cell with vacuum): from 1.7 min (110 atoms, 12 k-points, bands at 16 k-points) to 2.9 min (121 atoms, 6 k-points, bands at 17 k-points) on 16 vCPUs (AMD EPYC), summing to 6.8 min.", "r²SCAN single point with band energies, 2 runs (11 atoms, bands at 1 k-point): 7 s (75 k-points) and 8 s (48 k-points) on 4 vCPUs (AMD EPYC).", "HSE06 single point with band energies (11 atoms, 48 k-points, bands at 3 k-points): 14 s on 16 vCPUs (AMD EPYC).", "HSE06 single point (66 atoms, 4 k-points, cell with vacuum): 68 s on 16 vCPUs (AMD EPYC).", "Together these used 16 vCPU-hours.", "These runs were for 5 cuts of its faces together."]}}